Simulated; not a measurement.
{"formula": "C19H19FeN", "space_group": "P2_1", "property": "refractive index and optical absorption", "method": {"name": "r²SCAN+rVV10 by independent particles, moved to HSE06's gap, without excitons, local fields, phonons or spin–orbit coupling", "program": "dft"}, "notes": ["The onsets rest on HSE06's gap, which is too narrow in such crystals, and leave out excitons, which lower a real edge and so take back much of that error, or reverse it. In our two tests, that gap lay 0.3 and 0.4 eV above the measured edge of absorption.", "Coordinates of k are in the reciprocal axes of the conventional cell.", "The remaining notes are on the crystal's structure and ground state.", "In a crystal of molecules, the gap in r²SCAN+rVV10 was typically 35 to 45% narrower than by G₀W₀ in our tests."], "caution": "Some of these results are doubtful; see the notes after them.", "structure": {"cell": {"a": 5.751, "b": 7.304, "c": 17.127, "beta": 92.87}, "sites": [["N", "2a", 0.0747, 0.0025, 0.2038], ["H", "2a", -0.0086, 0.4395, 0.543], ["H", "2a", 0.0054, 0.8094, 0.8842], ["H", "2a", 0.0915, 0.2778, 0.853], ["H", "2a", 0.129, 0.254, 0.9839], ["H", "2a", 0.1498, 0.2645, 0.3396], ["H", "2a", 0.1081, 1.0116, 0.5849], ["H", "2a", 0.1726, 0.6618, 0.2541], ["H", "2a", 0.2483, 0.5718, 0.1627], ["H", "2a", 0.2463, 0.6792, 0.4619], ["H", "2a", 0.2836, 0.4788, 0.8027], ["H", "2a", 0.2715, 0.2985, 0.6588], ["H", "2a", 0.3046, 0.9513, 0.3493], ["H", "2a", 0.3215, 0.1861, 0.4723], ["H", "2a", 0.38, 0.97, 0.8668], ["H", "2a", 0.4174, 0.7502, 0.2072], ["H", "2a", 0.387, 0.5808, 0.0162], ["H", "2a", 0.4726, 0.0298, 0.1153], ["H", "2a", 0.4378, 0.2446, 0.2377], ["H", "2a", 0.4561, 0.5022, 0.352], ["Fe", "2a", 0.3052, 0.6703, 0.6255], ["C", "2a", 0.0311, 0.7973, 0.6733], ["C", "2a", 0.034, 0.8252, 0.0091], ["C", "2a", 0.0836, 0.8379, 0.1555], ["C", "2a", 0.1104, 0.8565, 0.9345], ["C", "2a", 0.129, 0.5541, 0.7802], ["C", "2a", 0.1655, 0.8832, 0.0751], ["C", "2a", 0.1675, 0.9269, 0.6335], ["C", "2a", 0.1739, 0.4699, 0.5538], ["C", "2a", 0.18, 0.7107, 0.7319], ["C", "2a", 0.2408, 0.6967, 0.1975], ["C", "2a", 0.308, 0.5964, 0.5109], ["C", "2a", 0.3204, 0.9461, 0.925], ["C", "2a", 0.3228, 0.3943, 0.6147], ["C", "2a", 0.3729, 0.9774, 0.0648], ["C", "2a", 0.3997, 0.9219, 0.6671], ["C", "2a", 0.4095, 0.7878, 0.7275], ["C", "2a", 0.4512, 0.0077, 0.9904], ["C", "2a", 0.4518, 0.9742, 0.3901], ["C", "2a", 0.4611, 0.0991, 0.4544]], "relaxed_in": "r²SCAN+rVV10", "starting_structure": "a measured one from the Crystallography Open Database"}, "values": {"refractive_index_at_long_wavelengths": 1.76, "electronic_permittivity": 3.11, "refractive_index_at_589_nm": 1.8, "refractive_index_at_589_nm_by_polarisation": {"along b": 1.75, "at 33° from a": 1.75, "at 30° from c": 1.88}, "birefringence_at_long_wavelengths": 0.119, "birefringence_at_589_nm": 0.136, "abbe_number": 32, "onset_of_direct_absorption_at_1_per_μm_eV": 4.57, "onset_above_band_gap_eV": 0.1, "onset_of_direct_absorption_at_10_per_μm_eV": 4.62, "direct_absorption_at_589_nm_per_μm": 0, "efficiency_of_an_ideal_solar_cell_0.5_μm_thick_by_direct_absorption_percent": 0.0}, "ground_state": {"method": "r²SCAN+rVV10", "program": "dft", "energy_above_hull_meV_per_atom": 175, "magnetic_order": "none"}, "notes_on_the_results": {"notes": ["The shift to HSE06's gap, of 1.60 eV, is probably set by d or f levels. It would then be false for the other transitions, and this spectrum far from the real one.", "Every transition is moved up by 1.60 eV, which makes the least direct gap 4.51 eV, as in HSE06. The band gap in HSE06 is 4.47 eV, and without phonons nothing is absorbed between the two.", "The transition across r²SCAN+rVV10's least direct gap, at the zone-boundary point k = (0.5, 0, 0), is forbidden or nearly so: its Kane energy 2|p|²/m is under 0.01 eV. The first transition at that point whose mean Kane energy is 1 eV or more lies 1.35 eV higher.", "The polarisations' onsets lie close together: their spread, from where one reaches 1 per μm to where all do, is 0.07 eV.", "Up to 12 eV, the mean ε₂, smoothed by 0.1 eV, has peaks of 0.70 at 4.7 eV, 10 at 6.9 eV and 2.5 at 9.5 eV.", "If this gap lies between the filled and the empty d levels of Fe, HSE06 may overstate it, since in pyrite it sets such levels over 1 eV farther apart than GW does (Zhang and Jiang, 2021, Front. Chem. 9, 747972). The onsets would then be too high, and the index too low.", "The remaining notes are on the crystal's structure and ground state.", "Its volume ends 7% smaller than in the measured structure from which it began. The calculation leaves out thermal and zero-point expansion."], "on_the_method": {"known_error": "In our test on pyrite, in which so large a shift was set by d levels, this method put the edge of absorption over 1 eV too high."}}, "run_times": {"this_property": ["HSE06 single point with band energies (80 atoms, 18 k-points, bands at 6 k-points): 65 s on 32 vCPUs (Intel Xeon).", "r²SCAN+rVV10 single point with independent-particle optics (80 atoms, 24 k-points, 12-point k-mesh for the optics, 308 bands, k·p interpolation between the k-points): 72 s on 16 vCPUs (Intel Xeon).", "r²SCAN+rVV10 single point with independent-particle optics (80 atoms, 24 k-points, 1 k-point for the optics, 119 empty bands): 68 s on 16 vCPUs (Intel Xeon).", "Together these used 72 vCPU-minutes."]}}